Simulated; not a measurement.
{"material": "amorphous SiO₂/largely crystalline HfO₂ with an oxide layer of 75% Ca and 25% Sr", "family": "dipole layers between amorphous silica and largely crystalline hafnia", "design": {"dopant": "Sr", "codopant": "Ca", "share": 75}, "added_cations_1e14_per_cm2": {"Ca": 5.44, "Sr": 1.81}, "method": "Learned potentials made this structure. NEP89 quenched the two films, and PET-MAD relaxed them, and then, with every mass set to 25 u, melted the middle of the stack at 5000 K, held it at 3200 K for 4.5 ps, cooled it to 1400 K in 9 ps and then to 100 K, and relaxed it. r²SCAN at 500 eV (PAW, Γ point, dipole correction) then relaxed it for up to 12 steps, towards 0.12 eV/Å. Atoms tagged 0 stayed where the potentials put them, and those tagged 2 moved as one body. The undoped stacks' and crystalline oxides' values were calculated beforehand in the DFT code, with the same PAW files. A threshold shift is the vacuum step of a blank, which is the same stack with a layer of HfO₂, less this stack's.", "check_against_measurements": "This method missed its check: for six elements, differences between mean shifts were 0.32 V off, where 0.25 was allowed and predicting no change gives 0.44. That supports a large change's direction, and not its size. The other quantities are unchecked. No measured shift was compared for Ca. Measured with Sr alone, in other stacks: the most negative of five caps of unknown dose (Kirsch et al., Applied Physics Letters, 2008), whose shifts were 0.25 to 0.6 V in size (Sivasubramani et al., VLSI Symposium 2007).", "limits": "There is no silicon channel, gate metal or fixed charge, and the layer was put at the interface by hand. The potentials have no explicit long-range electrostatics. PET-MAD's energies favour large dipoles more than r²SCAN's do, so it probably exaggerates differences between layers. The slab's free faces can set its gap. The melt's height is fixed by an assumed volume for each oxide, which the added thickness mostly repeats.", "note": "This is one small glass. Its step scatters from glass to glass by 0.6 to 1.2 V, depending on the layer, so only the mean of many is a prediction. A state's shares are as the DFT code divides it among the atoms, and another division would give other shares.", "zero_of_the_shifts": "The blank only adds HfO₂ to HfO₂, which should shift nothing, yet its vacuum step lies 0.26 ± 0.05 V from that of the stack with no layer, for an unknown cause. So the zero of these shifts is unsure by about that much, and those from the blank were mostly more negative than the measured ones.", "threshold_shift_of_all_cells_V": {"mean": -0.994, "standard_error": 0.088, "cells": 128, "mean_from_the_stack_with_no_layer": -0.729}, "r2SCAN": {"vacuum_step_hafnia_less_silica_eV": -0.849, "slab_gap_eV": 4.073, "highest_filled_state_shares": {"O": 0.94, "Si": 0.0, "Hf": 0.03, "Sr": 0.01, "Ca": 0.02}, "lowest_empty_state_shares": {"O": 0.5, "Si": 0.01, "Hf": 0.44, "Sr": 0.01, "Ca": 0.05}, "threshold_shift_V": -1.057, "largest_force_left_eV_per_angstrom": 0.11, "dopants": {"Ca": {"effective_coordination_number": 4.86, "oxygen_bond_angstrom": 2.349, "share_of_its_oxygens_on_Si": 0.42, "share_of_its_oxygens_on_Hf": 0.69}, "Sr": {"effective_coordination_number": 4.92, "oxygen_bond_angstrom": 2.555, "share_of_its_oxygens_on_Si": 0.67, "share_of_its_oxygens_on_Hf": 0.5}}, "Si_O_Si_bridges": 42, "oxygens_on_one_Si": 12, "O_O_bonds": 0}, "structure_from_the_learned_potentials": {"cell_angstrom": [10.5, 10.5, 29.0], "elements": "O O O O O Si O Si O O O O Si O Si O Si O Si O O O O Si O Si Si Si O Si O O O Si O Si Si O Si Si O O Si O O Si O Si O O O O O O O Si Si O O O O Si O O O O O O Si O O Si O Hf O O O O Hf Hf O O Hf O O Hf O O Hf O Hf O O O O O Hf O Hf O O O O O O O Hf O O O Hf Hf Hf O O Hf O Hf Hf O O O Hf Hf Hf O O O O O O Hf Hf Hf O O Hf O O O O O O Hf O Sr Ca O Ca Ca Ca Sr Ca O O O Ca O O O", "tags": "0001011101010110011000000001011011100000001011011100110001011111101111011222212112112211212122221211222212212112211212122211112221121112111112121111111111111111", "positions_angstrom": [[1.98, 3.914, 8.147], [7.871, 2.614, 8.265], [5.545, 5.747, 6.769], [5.342, 8.585, 10.804], [4.013, 0.08, 6.188], [1.413, 1.677, 12.424], [3.365, 4.253, 10.784], [1.963, 4.673, 11.492], [9.98, 6.447, 5.387], [8.406, 2.673, 13.534], [4.756, 4.007, 8.536], [6.95, 0.689, 11.97], [0.583, 4.335, 8.876], [7.31, 9.778, 9.672], [4.17, 9.514, 11.512], [0.914, 9.46, 9.126], [7.845, 2.907, 6.65], [1.48, 3.291, 12.239], [2.052, 10.473, 9.766], [8.814, 4.104, 6.128], [8.344, 1.584, 5.814], [6.611, 7.559, 8.446], [1.002, 4.284, 5.733], [5.262, 9.753, 6.805], [1.362, 9.98, 6.612], [8.335, 0.04, 6.336], [10.143, 5.045, 6.227], [9.604, 2.072, 14.499], [5.351, 8.254, 6.181], [6.516, 5.892, 11.692], [0.081, 1.406, 13.368], [2.798, 0.661, 8.44], [9.644, 4.969, 12.884], [8.053, 10.458, 10.955], [10.193, 3.242, 15.427], [9.176, 7.733, 6.025], [5.084, 4.227, 6.967], [10.095, 8.07, 7.322], [2.203, 3.553, 6.559], [0.196, 9.522, 7.677], [6.27, 3.27, 6.399], [4.989, 9.603, 8.392], [5.571, 1.652, 11.962], [9.394, 0.018, 7.592], [8.947, 1.099, 10.257], [4.83, 4.07, 10.133], [2.123, 1.965, 6.254], [9.489, 5.979, 14.221], [8.852, 9.41, 11.811], [5.707, 5.393, 10.397], [6.756, 10.362, 6.676], [8.835, 9.25, 5.408], [9.357, 7.483, 13.743], [2.559, 1.128, 13.409], [10.26, 2.956, 9.049], [2.582, 0.539, 6.841], [6.294, 7.138, 6.898], [2.871, 9.327, 10.564], [7.734, 7.048, 6.218], [3.928, 9.102, 13.038], [8.582, 3.538, 10.869], [8.472, 3.895, 12.444], [7.776, 6.792, 11.362], [1.972, 5.98, 12.371], [1.463, 0.993, 10.915], [10.331, 5.324, 7.83], [5.585, 2.787, 10.789], [0.863, 5.057, 10.284], [8.822, 2.541, 9.597], [6.996, 4.536, 12.553], [3.7, 4.014, 6.15], [6.068, 8.822, 9.349], [2.797, 5.509, 15.606], [1.913, 7.358, 22.086], [5.41, 0.675, 23.613], [0.162, 0.988, 21.787], [5.41, 3.482, 23.551], [0.339, 7.648, 17.604], [8.914, 2.108, 22.08], [2.966, 10.195, 14.756], [9.042, 2.52, 19.874], [1.91, 0.675, 23.608], [3.936, 3.771, 19.471], [2.148, 8.372, 15.039], [5.414, 8.735, 23.559], [5.414, 7.359, 22.09], [1.817, 7.473, 20.005], [3.625, 2.743, 17.815], [3.664, 10.023, 23.185], [10.435, 4.795, 18.165], [0.164, 10.025, 23.183], [4.235, 10.274, 18.807], [3.662, 0.989, 21.793], [8.913, 5.922, 23.61], [5.408, 5.921, 23.613], [7.167, 8.767, 21.608], [9.149, 1.278, 17.688], [0.162, 6.241, 21.791], [0.126, 8.546, 19.34], [2.176, 2.185, 19.978], [1.911, 5.921, 23.606], [3.662, 6.242, 21.79], [1.909, 3.482, 23.546], [7.162, 6.243, 21.798], [7.276, 1.144, 18.433], [3.656, 3.511, 21.596], [0.16, 4.771, 23.175], [5.944, 4.778, 19.196], [0.162, 8.762, 21.605], [7.122, 9.08, 15.29], [0.595, 3.519, 19.473], [3.659, 4.772, 23.177], [5.411, 2.107, 22.084], [7.976, 6.152, 17.524], [3.503, 7.82, 17.504], [7.164, 10.025, 23.189], [5.396, 2.236, 20.009], [1.911, 2.107, 22.077], [5.504, 8.507, 16.381], [1.916, 8.733, 23.554], [8.911, 3.483, 23.549], [0.158, 3.513, 21.592], [1.905, 7.004, 16.446], [3.446, 8.5, 19.392], [9.153, 4.746, 16.722], [4.735, 10.212, 15.582], [7.161, 3.516, 21.598], [7.163, 0.992, 21.799], [8.914, 8.734, 23.562], [8.147, 5.377, 14.947], [0.53, 2.04, 18.022], [7.161, 4.772, 23.182], [7.127, 3.014, 19.309], [2.619, 0.958, 18.298], [8.812, 7.433, 19.936], [8.917, 0.676, 23.61], [7.042, 6.716, 19.162], [2.244, 4.71, 19.399], [1.707, 9.838, 19.131], [9.456, 9.91, 18.255], [5.291, 7.572, 19.972], [3.671, 8.765, 21.603], [5.223, 6.925, 15.408], [8.914, 7.361, 22.091], [4.48, 0.594, 11.378], [2.073, 3.275, 15.89], [5.991, 5.038, 14.61], [0.035, 5.951, 15.483], [8.819, 8.245, 16.56], [3.508, 6.906, 13.695], [6.668, 0.77, 14.764], [10.139, 7.337, 11.378], [7.317, 8.263, 13.124], [8.024, 3.259, 17.425], [6.717, 8.371, 18.008], [8.92, 1.027, 15.584], [6.389, 10.069, 19.647], [5.579, 6.518, 12.841], [5.423, 2.146, 13.466], [2.248, 0.708, 16.321]]}, "structure_after_r2SCAN": {"cell_angstrom": [10.5, 10.5, 29.0], "elements": "O O O O O Si O Si O O O O Si O Si O Si O Si O O O O Si O Si Si Si O Si O O O Si O Si Si O Si Si O O Si O O Si O Si O O O O O O O Si Si O O O O Si O O O O O O Si O O Si O Hf O O O O Hf Hf O O Hf O O Hf O O Hf O Hf O O O O O Hf O Hf O O O O O O O Hf O O O Hf Hf Hf O O Hf O Hf Hf O O O Hf Hf Hf O O O O O O Hf Hf Hf O O Hf O O O O O O Hf O Sr Ca O Ca Ca Ca Sr Ca O O O Ca O O O", "tags": "0001011101010110011000000001011011100000001011011100110001011111101111011222212112112211212122221211222212212112211212122211112221121112111112121111111111111111", "positions_angstrom": [[1.98, 3.914, 8.147], [7.871, 2.614, 8.265], [5.545, 5.747, 6.769], [5.394, 8.554, 10.761], [4.013, 0.08, 6.188], [1.529, 1.67, 12.343], [3.44, 4.39, 10.784], [2.005, 4.712, 11.472], [9.98, 6.447, 5.387], [8.536, 2.685, 13.526], [4.756, 4.007, 8.536], [7.009, 0.743, 11.924], [0.583, 4.335, 8.876], [7.329, 9.804, 9.637], [4.228, 9.491, 11.427], [0.914, 9.46, 9.126], [7.845, 2.907, 6.65], [1.634, 3.292, 12.223], [2.083, 10.449, 9.734], [8.814, 4.104, 6.128], [8.344, 1.584, 5.814], [6.611, 7.559, 8.446], [1.002, 4.284, 5.733], [5.262, 9.753, 6.805], [1.362, 9.98, 6.612], [8.335, 0.04, 6.336], [10.143, 5.045, 6.227], [9.81, 2.031, 14.357], [5.351, 8.254, 6.181], [6.648, 5.882, 11.639], [0.144, 1.34, 13.141], [2.798, 0.661, 8.44], [9.777, 4.953, 12.718], [8.081, 10.463, 10.929], [10.557, 3.165, 15.205], [9.176, 7.733, 6.025], [5.084, 4.227, 6.967], [10.095, 8.07, 7.322], [2.203, 3.553, 6.559], [0.196, 9.522, 7.677], [6.27, 3.27, 6.399], [4.989, 9.603, 8.392], [5.611, 1.653, 11.956], [9.394, 0.018, 7.592], [9.008, 1.065, 10.21], [4.883, 4.099, 10.127], [2.123, 1.965, 6.254], [9.723, 5.949, 14.065], [8.856, 9.402, 11.79], [5.85, 5.365, 10.343], [6.756, 10.362, 6.676], [8.835, 9.25, 5.408], [9.515, 7.478, 13.687], [2.636, 1.115, 13.373], [10.26, 2.956, 9.049], [2.582, 0.539, 6.841], [6.294, 7.138, 6.898], [2.922, 9.303, 10.492], [7.734, 7.048, 6.218], [3.954, 9.025, 12.92], [8.566, 3.494, 10.846], [8.556, 3.891, 12.412], [7.902, 6.78, 11.306], [1.962, 6.027, 12.34], [1.557, 1.002, 10.851], [10.331, 5.324, 7.83], [5.571, 2.791, 10.79], [0.89, 5.049, 10.274], [8.831, 2.514, 9.583], [7.095, 4.547, 12.553], [3.7, 4.014, 6.15], [6.1, 8.834, 9.322], [3.215, 5.368, 15.362], [2.315, 7.227, 21.799], [5.813, 0.544, 23.327], [0.565, 0.858, 21.5], [5.812, 3.351, 23.264], [0.645, 7.588, 17.351], [9.316, 1.977, 21.794], [3.117, 10.052, 14.597], [9.432, 2.369, 19.583], [2.313, 0.544, 23.322], [4.346, 3.611, 19.159], [2.384, 8.213, 14.965], [5.816, 8.604, 23.273], [5.816, 7.228, 21.803], [2.19, 7.33, 19.722], [4.038, 2.575, 17.485], [4.066, 9.893, 22.898], [10.897, 4.77, 17.905], [0.567, 9.895, 22.896], [4.679, 10.035, 18.294], [4.064, 0.859, 21.506], [9.315, 5.792, 23.324], [5.81, 5.791, 23.326], [7.569, 8.636, 21.321], [9.553, 1.21, 17.514], [0.565, 6.111, 21.504], [0.513, 8.458, 19.093], [2.605, 2.084, 19.686], [2.313, 5.791, 23.32], [4.064, 6.111, 21.504], [2.311, 3.352, 23.259], [7.564, 6.112, 21.511], [7.617, 1.053, 18.126], [4.058, 3.381, 21.309], [0.562, 4.64, 22.889], [6.313, 4.628, 18.904], [0.564, 8.632, 21.318], [7.348, 9.256, 15.249], [1.029, 3.452, 19.19], [4.061, 4.641, 22.89], [5.814, 1.977, 21.797], [8.369, 6.048, 17.34], [3.806, 7.586, 17.312], [7.566, 9.894, 22.902], [5.774, 2.071, 19.723], [2.314, 1.976, 21.791], [5.751, 8.622, 16.336], [2.318, 8.602, 23.268], [9.314, 3.353, 23.263], [0.56, 3.382, 21.306], [2.202, 6.783, 16.302], [3.816, 8.359, 19.142], [9.553, 4.672, 16.514], [4.886, 10.2, 15.368], [7.563, 3.385, 21.311], [7.565, 0.862, 21.513], [9.316, 8.604, 23.276], [8.418, 5.325, 14.832], [0.932, 1.991, 17.782], [7.563, 4.642, 22.895], [7.506, 2.895, 19.042], [3.005, 0.83, 18.021], [9.236, 7.317, 19.679], [9.32, 0.545, 23.324], [7.441, 6.631, 18.937], [2.695, 4.598, 19.092], [2.147, 9.74, 18.957], [9.84, 9.853, 18.102], [5.656, 7.426, 19.701], [4.074, 8.635, 21.317], [5.599, 7.091, 15.271], [9.316, 7.23, 21.804], [4.542, 0.567, 11.36], [2.522, 3.072, 15.419], [6.164, 5.116, 14.64], [0.369, 5.857, 15.227], [9.099, 8.253, 16.356], [3.658, 6.837, 13.537], [6.833, 0.912, 14.824], [10.21, 7.408, 11.289], [7.406, 8.236, 13.167], [8.44, 3.183, 17.208], [7.146, 8.3, 17.823], [9.213, 0.971, 15.449], [6.778, 9.995, 19.389], [5.706, 6.53, 12.761], [5.456, 2.148, 13.463], [2.392, 0.546, 16.153]]}, "run_times": ["melt and quench of 2 cells with the learned potential PET-MAD, 64 runs (160 atoms): 1,913 to 5,039 s each on 4 vCPUs (AMD EPYC, Intel Xeon).", "r²SCAN relaxation, 128 runs (160 atoms): 140 to 830 s each on 16 vCPUs (AMD EPYC, Intel Xeon).", "HSE06 single point, 4 runs (160 atoms): 437 to 638 s each on 16 vCPUs (AMD EPYC)."]}